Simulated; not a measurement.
{"formula": "ErCuSb2", "space_group": "P4/nmm", "property": "phonon-limited electrical resistivity", "method": {"name": "Harmonic phonons and their coupling to the electrons by linear response in r²SCAN, without spin–orbit coupling, and then the Boltzmann equation, whose result our own script scales to the converged plasma energy", "program": "our DFT code", "known_error": "In our tests it gave 0.35 to 1.6 times the measured resistivities of 37 compounds, and typically 0.85 times, but no crystal in those tests has 4f moments."}, "notes": ["The mesh of phonons stands for a supercell 16 Å wide. The electrons' smearing of 0.4 eV, with which the phonons were calculated, can hide a weak charge-density wave. For the sums over the Fermi surface, the phonons and their coupling were interpolated onto a much denser mesh.", "The resistivity that is given without an axis is the inverse of the conductivity's mean over directions, the mean free path is a mean too, and the plasma energy a root mean square.", "The 4f moments of Er, which would scatter the carriers too, are left out.", "In our tests on 20 superconductors, λ in r²SCAN was typically 1.5 times the value inferred from experiment.", "The remaining notes are on the crystal's structure and ground state.", "Er is calculated as trivalent, with its 4f electrons held in the core, so their moment and levels are left out. Its PAW file is pslibrary's, regenerated with an added f projector that was set by agreement with VASP.", "The ground state's values with spin–orbit coupling are our DFT code's without it, plus the changes that VASP finds in r²SCAN, since our DFT code can't add it with our PAW files that hold 4f electrons in the core."], "structure": {"origin_choice": 2, "cell": {"a": 4.236, "c": 9.958}, "sites": [["Er", "2c", 0.25, 0.25, 0.2519], ["Cu", "2a", 0.75, 0.25, 0], ["Sb", "2b", 0.75, 0.25, 0.5], ["Sb", "2c", 0.25, 0.25, 0.8394]], "relaxed_in": "r²SCAN", "starting_structure": "a calculated one from the Materials Project"}, "values": {"resistivity_300K_microohm_cm": 20, "resistivity_by_axis_300K_microohm_cm": {"a": 14, "c": 92}, "resistivity_rise_300K_percent_per_K": 0.35, "resistivity_77K_microohm_cm": 4.0, "resistivity_of_8nm_wire_along_best_of_three_axes_300K_microohm_cm": 35, "current_weighted_mean_free_path_300K_nm": 9.7, "drude_lifetime_300K_fs": 9.1, "electronic_thermal_conductivity_by_wiedemann_franz_300K_W_per_m_K": 37, "plasma_energy_eV": 5.2, "plasma_energy_by_axis_eV": {"a": 6.1, "c": 2.4}, "root_mean_square_fermi_speed_1e6_m_per_s": 0.87, "states_of_both_spins_at_fermi_level_per_eV_per_atom": 0.3, "electron_phonon_coupling_lambda": 0.42, "transport_electron_phonon_coupling": 0.47, "phonon_energy_below_which_half_of_the_transport_coupling_lies_meV": 12, "phonon_energy_below_which_half_of_the_resistivity_at_77K_lies_meV": 10}, "ground_state": {"method": "r²SCAN", "program": "our DFT code", "energy_above_hull_meV_per_atom": 9, "magnetic_order_without_4f_moments": "none"}, "notes_on_the_results": {"notes": ["In μΩ cm, the resistivity is 1207 times the transport coupling, λ_tr, over the square of the plasma energy in eV, times 0.98 for how fully 300 K excites the phonons, and times 0.97 for the rest: the current favours the states that scatter least, and the bands change within kT of the Fermi level. The rise with temperature and the value at 77 K are by Ziman's formula, which at 77 K lay 10 to 80% above the full Boltzmann equation in our tests.", "The wire is a square one along a, the best of three directions at right angles, whose walls scatter every electron diffusely. Wires in other directions may differ: in our two tests on cubic metals, they gave up to 7% more in NiAl, and about twice as much in ReO₃.", "The mean free path isn't scaled to the converged plasma energy, and its convergence with the mesh for the Fermi surface wasn't checked. With an eighth of the points on the mesh for the Fermi surface, the resistivity comes out 1% lower, and changes by up to 2% along single directions, and the wire's differs by under 1%. The full mesh's density of states is within 3% of the converged one. There were 2 runs, in which the phonons' mesh, the k-points and the Fermi surface's mesh stood for supercells of the following widths. At 12, 36 and 96 Å, the softest phonons depended much on their interpolation, and λ was 0.43. The run at 16, 31 and 93 Å gave this result. At q = (0, 0, 0.5), q = (0.5, 0, 0.5) and q = (0.5, 0.5, 0.5) in the reciprocal axes of the cell that is given, where a distortion would double the primitive cell, the phonons are merely interpolated, so an instability there could be missed."]}, "run_times": {"this_property": ["Our DFT code, r²SCAN single point, 2 runs (8 atoms): 9 s (64 k-points) and 18 s (486 k-points) on 4 vCPUs (Intel Xeon).", "Our DFT code, r²SCAN relaxation (8 atoms, 256 k-points, 5 steps): 23 s on 4 vCPUs (Intel Xeon).", "Our DFT code, r²SCAN relaxation (8 atoms, 486 k-points, 5 steps): 7 s on 16 vCPUs (AMD EPYC).", "Our DFT code, r²SCAN DFPT electron–phonon coupling with its ground state, Boltzmann resistivity and Eliashberg equations, 2 runs (8 atoms): 15 min (128 k-points, 16-point q-mesh, 3,456-point fine k- and q-mesh) and 25 min (216 k-points, 8-point q-mesh, 4,096-point fine k- and q-mesh) on 60 vCPUs (Intel Xeon).", "Together these used 40 vCPU-hours."]}}